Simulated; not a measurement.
{"film": "amorphous ZrO₂", "guest": "Au", "method": "Plane-wave PAW DFT in our DFT code, at Γ, in fixed periodic cells with one added atom of the guest. Many starts were proposed by a learned potential, and r²SCAN found every structure here, with a cutoff of 330 eV, coarse grids and a held total spin. Energies are single points at those structures, with a free spin and the program's search for lower electronic states, in r²SCAN, r²SCAN+rVV10 and PBEsol at 570 eV, and in HSE06 and DD-PBE0 at 510 eV. (The cutoffs are smooth, and the program's warnings quote their upper ends, 10% higher.) Another method may prefer another site, spin or path than r²SCAN's. DD-PBE0 is PBE0 with 1/ε∞ of exact exchange, here 0.22. A full shell with a wide gap was tested for a magnetic state only in r²SCAN. There is no spin–orbit coupling, and no thermal or zero-point term. A cell's highest filled and lowest empty Kohn–Sham levels are given where they lie at the guest, shifted for its images, which can put them outside the gap.", "cells": "The film is modelled by 6 periodic cells, with no surface, which were chosen from 12 for a low energy and a wide gap. First the learned potential PET-MAD-S 1.6 quenched them from the melt at a median rate of about 70 K/ps, with springs to keep hot anions from pairing. r²SCAN, in an earlier build of our DFT code, then aged each by keeping whichever of over 100 local disturbances lowered it, and r²SCAN+rVV10 relaxed it to zero stress. This record uses 3 of them.", "check_against_measurements": "We found no measured energy of solution or charge level to check these against. Ten ions' bonds in silica, two silicate glasses and As₂Se₃ were a mean of 3.7% from those in X-ray absorption, and mostly too long, which missed our mark of 3%. The measured ions have compensating charges nearby, which these lack, and six are in a glass of another composition.", "known_errors": "Cells scatter by a median 0.14 eV, and in 10 trials another seed's first search moved the stablest energy by a mean of 0.15 eV (each about 6% of a typical one), and at worst by 0.65 eV. In cells four times as large, 9 energies at charge +1 moved by a mean of 0.02 eV (about 1%), 16 at +2 by 0.10 eV (2%), and 10 at higher charges by 0.25 eV (5%), and at worst by 0.53 eV. About a tenth of charged sites have a potential that is centred away from the guest, and can be further off. VASP's r²SCAN, at the same structures, differed from 21 energies of solution by a mean of 0.04 eV (1.5%). A search twice as hard found a site over 0.1 eV lower for 16 of 81 charges, and ended that much higher for 3. Real films have rarer and deeper sites, and other defects, than a few small cells do, and their density may differ.", "film_alone": {"atoms_in_a_cell": {"O": 72, "Zr": 36}, "density_g_per_cm3": 5.51, "r²SCAN_permittivity_at_Γ_as_a_median_of_three_cells": {"static": 21.48, "optical": 4.61}, "gap_at_Γ_eV": {"r²SCAN": 4.1, "r²SCAN+rVV10": 4.09, "PBEsol": 3.59, "HSE06": 5.17, "DD-PBE0": 5.66}}, "definitions": "An energy of solution is that of moving one atom from its own crystal (fcc Au, relaxed in each semilocal method on a dense mesh), or from the vacuum, to the lowest site found in a cell. Any electrons go to or from the middle of that method's gap. A real contact sets another Fermi level, and each eV higher adds the charge × 1 eV, so a negative energy needn't mean that the metal dissolves. A charge is the whole cell's, and needn't be the guest's oxidation state. Its images are corrected by Kumagai and Oba's scheme. Charges from −1 to +3 were tried. A learned potential relaxed over 100 starts in a cell, in its voids and its bonds, and at each charge r²SCAN relaxed the lowest few and some others. In cell 1 r²SCAN also started from low sites found there for Ru, W and Li. In cell 2 r²SCAN also started from low sites found there for Mo, Sn and Li. In cell 3 r²SCAN also started from low sites found there for Ni, Sn and Ga. The guest replaces no atom, so a slow reaction with the film could end lower. A charge has values only if r²SCAN leaves no loose electron, hole or spin in the film in at least half of the cells, though the film's own bonds may take up or give a pair of electrons. A level under 0 or over the gap lies in a band. Two of the film's atoms count as bonded up to 0.33 Å over their covalent radii's sum, unless both are Si, Ge, B or P and they share two or more N, O or C neighbours. A bond is listed as broken or made only if their distance also changes by over 0.5 Å, and a metal's contacts with metals, Si or Ge aren't listed.", "stablest_charge_at_mid-gap": {"r²SCAN": "+1", "r²SCAN+rVV10": "+1", "PBEsol": "+1", "HSE06": "+1", "DD-PBE0": "+1"}, "its_mean_energy_of_solution_eV": {"from_its_crystal": {"r²SCAN": 1.63, "r²SCAN+rVV10": 1.47, "PBEsol": 1.54}, "from_the_free_atom": {"r²SCAN": -1.8, "r²SCAN+rVV10": -2.35, "PBEsol": -2.2, "HSE06": -1.34, "DD-PBE0": -1.32}}, "references'_moments_μB": {"the_free_atom": 1.0}, "mean_charge_levels_over_the_valence_edge_eV": {"r²SCAN": {"+3/+1": 1.22, "+1/−1": 2.63}, "r²SCAN+rVV10": {"+3/+1": 1.21, "+1/−1": 2.61}, "PBEsol": {"+3/+1": 1.01, "+1/−1": 2.35}, "HSE06": {"+3/+1": 1.89, "+1/−1": 3.49}, "DD-PBE0": {"+3/+1": 2.12, "+1/−1": 3.69}}, "methods_agree_on": {"the_stablest_charge": true, "the_sign_from_its_crystal": true, "the_sign_from_the_free_atom": true}, "by_charge": {"−1": {"mean_from_its_crystal_eV": {"r²SCAN": 2.79, "r²SCAN+rVV10": 2.61, "PBEsol": 2.65}, "mean_from_the_free_atom_eV": {"r²SCAN": -0.64, "r²SCAN+rVV10": -1.21, "PBEsol": -1.08, "HSE06": 0.47, "DD-PBE0": 0.4}, "r²SCAN_lowest_sites": {"cell 1": {"from_its_crystal_eV": 2.85, "charge_correction_in_that_eV": 0.08, "film's_bonds_changed": {"broken": {"Zr–O": 4}, "made": {"Zr–O": 4}}, "neighbours_Å": "Zr 2.77, Zr 2.89, Zr 2.90, Zr 2.97, Zr 3.17", "guest's_Bader_charge_e": -0.58, "cell's_moment_μB": 0, "atoms_within_3.6_Å_of_the_guest_xyz": "O -1.29 -0.71 -2.23; Zr 0.44 -2.05 1.80; O 1.10 1.04 -2.36; Zr -0.71 0.85 2.67; Zr -0.91 1.37 -2.39; O 2.37 -1.47 0.90; Zr -2.74 -0.83 -0.81; O -1.31 -1.15 2.44; O 1.02 -0.27 2.81; O -2.51 1.28 -1.15; O 2.73 1.34 -0.08; O 1.03 2.19 1.86; O -0.11 2.97 -1.03; Zr 2.57 0.55 1.79; O 0.35 -3.20 -0.12; O -1.57 2.46 1.51; O 1.54 -1.94 -2.17; O -3.40 0.25 1.05"}, "cell 2": {"from_its_crystal_eV": 2.85, "charge_correction_in_that_eV": 0.08, "film's_bonds_changed": {"made": {"Zr–O": 2}}, "neighbours_Å": "O 2.45, Zr 2.74, Zr 2.78, Zr 3.14", "guest's_Bader_charge_e": -0.51, "cell's_moment_μB": 0, "highest_filled_level": {"over_the_film's_valence_edge_eV": 1.77, "share_on_the_guest": 0.37}, "atoms_within_3.6_Å_of_the_guest_xyz": "O -0.75 -2.17 -0.85; Zr 0.80 2.62 -0.07; Zr -1.39 0.93 2.22; O 0.42 2.03 1.94; O 2.27 1.49 -1.00; O -2.36 -0.92 1.46; O -2.04 0.04 -2.17; O 1.66 -1.18 -2.21; Zr -0.44 -1.44 -2.63; O -0.67 2.65 -1.50; Zr -3.12 0.03 -0.40; O 1.47 -1.32 2.58; O 0.26 0.52 -3.34; O -2.96 1.70 0.98; Zr -1.81 -3.00 0.71; O 3.41 -1.09 0.18"}, "cell 3": {"from_its_crystal_eV": 2.66, "charge_correction_in_that_eV": 0.09, "film's_bonds_changed": {"made": {"Zr–O": 1}}, "neighbours_Å": "O 2.47, Zr 2.74, Zr 2.89, Zr 2.98", "guest's_Bader_charge_e": -0.46, "cell's_moment_μB": 0, "highest_filled_level": {"over_the_film's_valence_edge_eV": 1.65, "share_on_the_guest": 0.36}, "atoms_within_3.6_Å_of_the_guest_xyz": "O -1.00 -1.15 -1.94; O -0.69 -2.56 0.62; Zr 2.30 1.37 -0.59; O -1.11 0.60 2.46; O 0.76 2.74 0.14; Zr 0.59 1.70 2.27; O -2.15 1.96 0.32; O 2.24 -1.89 -0.23; O 2.52 0.53 1.47; Zr -0.90 2.60 -1.15; O 0.63 1.74 -2.48; Zr -2.26 -2.27 -0.86; Zr -0.01 -0.24 -3.37; O -3.50 -0.55 -0.55"}}}, "0": {"mean_from_its_crystal_eV": {"r²SCAN": 2.75, "r²SCAN+rVV10": 2.58, "PBEsol": 2.61}, "mean_from_the_free_atom_eV": {"r²SCAN": -0.68, "r²SCAN+rVV10": -1.24, "PBEsol": -1.12, "HSE06": 0.1, "DD-PBE0": 0.07}, "r²SCAN_lowest_sites": {"cell 1": {"from_its_crystal_eV": 3.03, "film's_bonds_changed": {"broken": {"Zr–O": 1}, "made": {"Zr–O": 3}}, "neighbours_Å": "O 2.36, O 2.43, Zr 2.83, Zr 2.95", "guest's_Bader_charge_e": -0.04, "cell's_moment_μB": 1.0, "guest's_Hirshfeld_moment_μB": 0.37, "highest_filled_level": {"over_the_film's_valence_edge_eV": 1.83, "share_on_the_guest": 0.38}, "lowest_empty_level": {"over_the_film's_valence_edge_eV": 2.57, "share_on_the_guest": 0.38}, "atoms_within_3.6_Å_of_the_guest_xyz": "O -0.23 -0.81 -2.20; O -1.56 0.11 1.86; O -1.38 -2.22 0.19; O 1.56 -1.93 1.18; O 2.25 0.57 1.54; Zr -1.78 2.06 0.79; O 2.54 0.89 -1.08; Zr 1.08 2.56 -0.97; O -3.01 0.73 -0.47; Zr 3.06 -0.87 0.25; Zr -2.27 -0.21 -2.25; O -1.12 2.69 -1.32; O 0.66 1.60 -2.79; Zr 1.81 -0.11 -2.83; O -0.07 3.41 0.69"}, "cell 2": {"from_its_crystal_eV": 2.64, "film's_bonds_changed": {"broken": {"Zr–O": 1}, "made": {"Zr–O": 1}}, "neighbours_Å": "O 2.03, O 2.05", "guest's_Bader_charge_e": 0.41, "cell's_moment_μB": 1.0, "atoms_within_3.6_Å_of_the_guest_xyz": "O -1.24 -0.65 -1.47; O 0.92 0.07 1.83; O -0.50 2.63 0.44; Zr 0.29 -1.95 2.06; O 2.80 0.22 -0.54; Zr -2.41 -1.67 0.03; O -2.95 0.46 0.70; O -0.61 -2.99 0.47; O 1.03 0.08 -2.96; O -1.59 -1.22 2.56; Zr 2.90 0.37 1.53; O 1.33 -2.38 -1.94; Zr -2.07 2.19 1.56; O 2.05 -2.49 1.13; O 1.56 2.63 -1.73; Zr -1.08 -0.03 -3.37"}, "cell 3": {"from_its_crystal_eV": 2.58, "film's_bonds_changed": "none", "neighbours_Å": "O 2.29, O 2.53, Zr 2.89, Zr 3.12", "guest's_Bader_charge_e": -0.02, "cell's_moment_μB": 1.0, "guest's_Hirshfeld_moment_μB": 0.34, "highest_filled_level": {"over_the_film's_valence_edge_eV": 1.89, "share_on_the_guest": 0.35}, "lowest_empty_level": {"over_the_film's_valence_edge_eV": 2.59, "share_on_the_guest": 0.34}, "atoms_within_3.6_Å_of_the_guest_xyz": "O -0.78 -0.97 -1.92; O -0.91 0.67 2.27; O -0.59 -2.53 0.50; O 0.83 2.71 0.02; O -2.01 2.00 0.16; Zr 2.40 1.43 -0.73; O 2.53 0.56 1.28; O 2.32 -1.82 -0.38; Zr 0.79 1.85 2.24; Zr -0.82 2.70 -1.33; O 0.74 1.77 -2.57; Zr -2.15 -2.19 -0.99; Zr 0.11 -0.20 -3.51; O -3.42 -0.48 -0.70"}}}, "+1": {"mean_from_its_crystal_eV": {"r²SCAN": 1.63, "r²SCAN+rVV10": 1.47, "PBEsol": 1.54}, "mean_from_the_free_atom_eV": {"r²SCAN": -1.8, "r²SCAN+rVV10": -2.35, "PBEsol": -2.2, "HSE06": -1.34, "DD-PBE0": -1.32}, "r²SCAN_lowest_sites": {"cell 1": {"from_its_crystal_eV": 2.15, "charge_correction_in_that_eV": 0.07, "film's_bonds_changed": {"broken": {"Zr–O": 6}, "made": {"Zr–O": 5}}, "neighbours_Å": "O 2.00, O 2.00", "guest's_Bader_charge_e": 0.38, "cell's_moment_μB": 0, "highest_filled_level": {"over_the_film's_valence_edge_eV": 0.53, "share_on_the_guest": 0.45}, "atoms_within_3.6_Å_of_the_guest_xyz": "O 0.54 0.46 1.87; O -0.35 -0.21 -1.96; O 2.12 -1.44 -0.91; O -2.49 -0.54 1.07; O 1.81 1.72 -1.45; O -1.89 2.01 1.18; O -1.10 2.38 -1.54; Zr -1.47 0.44 2.68; Zr 2.61 1.62 0.47; Zr 1.90 -0.05 -2.52; Zr -0.68 -2.18 -2.44; Zr -3.22 0.91 -0.08; O 1.12 -2.43 2.04; O -0.08 -3.30 -0.99; O 1.19 3.20 0.50; Zr 1.53 -3.17 0.13"}, "cell 2": {"from_its_crystal_eV": 1.08, "charge_correction_in_that_eV": 0.05, "film's_bonds_changed": "none", "neighbours_Å": "O 2.03, O 2.05", "guest's_Bader_charge_e": 0.41, "cell's_moment_μB": 0, "highest_filled_level": {"over_the_film's_valence_edge_eV": 0.21, "share_on_the_guest": 0.41}, "atoms_within_3.6_Å_of_the_guest_xyz": "O -1.21 -0.66 -1.48; O 0.89 0.07 1.84; O -0.49 2.68 0.34; Zr 0.30 -1.96 2.05; O 2.80 0.24 -0.58; Zr -2.42 -1.69 -0.02; O -2.94 0.45 0.65; O -0.57 -3.01 0.45; O 1.08 0.10 -3.01; O -1.63 -1.29 2.48; Zr 2.88 0.37 1.48; O 1.33 -2.33 -1.90; Zr -2.06 2.21 1.46; O 2.06 -2.46 1.13; Zr -1.00 -0.08 -3.40; O 1.59 2.68 -1.80"}, "cell 3": {"from_its_crystal_eV": 1.65, "charge_correction_in_that_eV": 0.05, "film's_bonds_changed": "none", "neighbours_Å": "O 2.00, O 2.02, Zr 2.70", "guest's_Bader_charge_e": 0.4, "cell's_moment_μB": 0, "atoms_within_3.6_Å_of_the_guest_xyz": "O -1.58 0.34 1.18; O 1.88 -0.55 -0.48; Zr 2.04 -0.28 1.74; O -1.24 2.12 -1.34; O 1.52 1.71 -1.74; O -0.84 -2.75 0.54; Zr -2.52 -1.48 0.52; O -0.29 2.75 1.14; Zr -2.63 1.87 0.05; O -0.71 -0.55 -3.12; O 0.61 0.69 3.12; Zr -0.14 1.44 -3.02; O 2.68 1.65 1.31; O 0.98 -2.02 2.64; O -3.43 0.07 -0.56; O 0.86 -2.98 -1.61; O -2.35 -2.19 -1.44"}}}, "+2": {"mean_from_its_crystal_eV": {"r²SCAN": 2.8, "r²SCAN+rVV10": 2.63, "PBEsol": 2.73}, "mean_from_the_free_atom_eV": {"r²SCAN": -0.63, "r²SCAN+rVV10": -1.19, "PBEsol": -1.0, "HSE06": -0.23, "DD-PBE0": -0.21}, "r²SCAN_lowest_sites": {"cell 1": {"from_its_crystal_eV": 3.08, "charge_correction_in_that_eV": 0.23, "film's_bonds_changed": "none", "neighbours_Å": "O 2.06, O 2.06, O 2.38, O 2.38, O 2.54", "guest's_Bader_charge_e": 0.81, "cell's_moment_μB": 1.0, "guest's_Hirshfeld_moment_μB": 0.45, "highest_filled_level": {"over_the_film's_valence_edge_eV": 0.45, "share_on_the_guest": 0.37}, "lowest_empty_level": {"over_the_film's_valence_edge_eV": 1.33, "share_on_the_guest": 0.44}, "atoms_within_3.6_Å_of_the_guest_xyz": "O -0.96 1.56 -0.94; O 1.19 -1.49 0.80; O 1.85 0.99 1.12; O -1.68 -1.68 -0.21; O -1.93 0.58 1.55; O -0.45 -0.37 -2.56; Zr 2.82 -0.43 -0.19; O 2.15 1.36 -1.48; Zr 1.76 -0.44 2.73; Zr -0.17 -3.29 0.11; Zr 0.65 2.98 -1.36; Zr -2.20 2.46 0.54; O 2.50 -1.11 -2.05; Zr -2.62 -1.38 1.73; O 0.52 -2.91 -1.83; Zr -2.45 0.35 -2.47; Zr 1.46 0.36 -3.24"}, "cell 2": {"from_its_crystal_eV": 2.55, "charge_correction_in_that_eV": 0.24, "film's_bonds_changed": {"made": {"Zr–O": 1}}, "neighbours_Å": "O 2.13, O 2.19, O 2.20, O 2.23", "guest's_Bader_charge_e": 0.85, "cell's_moment_μB": 1.0, "guest's_Hirshfeld_moment_μB": 0.47, "highest_filled_level": {"over_the_film's_valence_edge_eV": 0.8, "share_on_the_guest": 0.39}, "lowest_empty_level": {"over_the_film's_valence_edge_eV": 1.88, "share_on_the_guest": 0.46}, "atoms_within_3.6_Å_of_the_guest_xyz": "O -1.82 -0.74 -0.82; O 2.19 0.14 0.02; O 0.29 -0.08 2.18; O 0.45 0.00 -2.19; O -1.09 2.50 0.89; O 0.83 -2.48 -1.37; O 1.01 2.58 -1.20; Zr 2.33 -1.10 -1.76; Zr 2.31 0.28 2.12; Zr -1.65 -0.22 -2.78; Zr -0.27 -2.03 2.59; O -1.13 -2.99 0.96; O 1.49 -2.61 1.68; Zr -3.00 -1.80 0.59"}, "cell 3": {"from_its_crystal_eV": 2.77, "charge_correction_in_that_eV": 0.23, "film's_bonds_changed": "none", "neighbours_Å": "O 2.03, O 2.08, O 2.29, O 2.34", "guest's_Bader_charge_e": 0.8, "cell's_moment_μB": 1.0, "guest's_Hirshfeld_moment_μB": 0.47, "highest_filled_level": {"over_the_film's_valence_edge_eV": 0.35, "share_on_the_guest": 0.39}, "lowest_empty_level": {"over_the_film's_valence_edge_eV": 1.38, "share_on_the_guest": 0.46}, "atoms_within_3.6_Å_of_the_guest_xyz": "O -0.08 0.72 1.90; O 0.00 -0.72 -1.95; O -1.18 1.95 -0.15; O 0.19 -2.31 0.29; Zr -1.42 -2.15 -1.28; O -2.77 -0.44 -1.03; O 1.51 2.65 -0.25; O 2.96 0.57 0.90; Zr 1.63 2.00 2.00; Zr -0.09 2.82 -1.70; O -2.34 -2.35 0.53; Zr -1.88 2.00 1.99; O 3.02 -1.73 -0.71; O -2.60 -0.10 2.45"}}}, "+3": {"mean_from_its_crystal_eV": {"r²SCAN": 3.29, "r²SCAN+rVV10": 3.13, "PBEsol": 3.12}, "mean_from_the_free_atom_eV": {"r²SCAN": -0.13, "r²SCAN+rVV10": -0.69, "PBEsol": -0.61, "HSE06": 0.05, "DD-PBE0": 0.09}, "r²SCAN_lowest_sites": {"cell 1": {"from_its_crystal_eV": 3.61, "charge_correction_in_that_eV": 0.57, "film's_bonds_changed": {"broken": {"Zr–O": 8}, "made": {"Zr–O": 5}}, "neighbours_Å": "O 1.96, O 1.97, O 1.99, O 2.07", "guest's_Bader_charge_e": 1.16, "cell's_moment_μB": 0, "lowest_empty_level": {"over_the_film's_valence_edge_eV": 2.22, "share_on_the_guest": 0.39}, "atoms_within_3.6_Å_of_the_guest_xyz": "O 1.89 -0.13 -0.47; O 0.57 0.49 1.82; O -0.32 0.02 -1.96; O -1.93 -0.26 0.68; O -0.02 -2.81 -0.88; O -1.74 2.25 1.18; Zr -1.37 0.75 2.71; Zr 1.93 0.36 -2.54; O -0.97 2.66 -1.56; Zr -0.53 -1.97 -2.53; Zr 2.69 1.80 0.39; O 1.92 2.21 -1.54; O 1.29 -2.30 2.05; Zr -3.19 1.19 -0.12; O -2.51 -1.71 -1.90"}, "cell 2": {"from_its_crystal_eV": 3.21, "charge_correction_in_that_eV": 0.59, "film's_bonds_changed": {"made": {"Zr–O": 1}}, "neighbours_Å": "O 1.99, O 2.01, O 2.03, O 2.05", "guest's_Bader_charge_e": 1.19, "cell's_moment_μB": 0, "lowest_empty_level": {"over_the_film's_valence_edge_eV": 2.0, "share_on_the_guest": 0.39}, "atoms_within_3.6_Å_of_the_guest_xyz": "O 0.29 0.03 -1.97; O 1.99 0.18 0.13; O -1.86 -0.57 -0.58; O 0.09 -0.05 2.05; O 0.76 -2.44 -1.28; O 0.87 2.63 -1.10; O -1.24 2.55 0.98; Zr 2.29 -1.11 -1.69; Zr 2.17 0.32 2.25; Zr -1.80 -0.19 -2.65; O -1.26 -2.93 1.06; Zr -0.41 -2.01 2.69; O 1.36 -2.55 1.78"}, "cell 3": {"from_its_crystal_eV": 3.07, "charge_correction_in_that_eV": 0.18, "film's_bonds_changed": {"broken": {"Zr–O": 12}, "made": {"Zr–O": 10}}, "neighbours_Å": "O 1.95, O 1.96, O 2.04, O 2.13", "guest's_Bader_charge_e": 1.16, "cell's_moment_μB": 0, "lowest_empty_level": {"over_the_film's_valence_edge_eV": 2.01, "share_on_the_guest": 0.39}, "atoms_within_3.6_Å_of_the_guest_xyz": "O 0.85 -0.07 1.75; O 1.48 -0.99 -0.82; O -0.58 -0.03 -1.95; O -1.57 0.82 1.18; O 0.25 2.57 -0.74; O -1.16 -2.13 1.32; Zr -1.56 1.88 -1.74; Zr 0.39 -1.98 -2.34; Zr -0.30 1.33 3.02; Zr 0.48 -2.05 2.66; Zr -2.70 -0.79 2.07; O -3.27 0.67 -1.29; O 3.00 1.87 0.67"}}}}, "doubts": ["Some of these results are doubtful; see the notes after them."], "notes_on_the_results": {"doubts": ["At charge 0 in cell 2, in r²SCAN, r²SCAN+rVV10, PBEsol, HSE06 and DD-PBE0, an electron lies in the film, away from the guest."]}, "run_times": ["the guest's starting places, by geometry alone, 3 runs: 5 to 13 s each on 4 vCPUs (AMD EPYC 9755).", "relaxations with a learned potential, and not DFT, 30 runs (109 atoms): 3 to 15 s each on one shared H100.", "relaxations at each charge, in r²SCAN at the searches' cutoff, in our DFT code, 3 runs (109 atoms): 89 to 139 s each on one H100.", "relaxations at each charge, in r²SCAN at the searches' cutoff, in our DFT code, 15 runs (109 atoms): 155 to 1,142 s each on 4 vCPUs (AMD EPYC 9755).", "single points in r²SCAN, then r²SCAN+rVV10, then PBEsol, with the search for lower states, in our DFT code, 18 runs (108 to 109 atoms): 92 to 511 s each on 8 vCPUs (AMD EPYC, AMD EPYC 9755).", "single points in HSE06, then DD-PBE0, with the search for lower states, in our DFT code, 3 runs (108 atoms): 14 to 18 s each on one H200.", "relaxations of the film with the guest taken out, in r²SCAN at the searches' cutoff, in our DFT code, 4 runs (108 atoms): 154 to 725 s each on 4 vCPUs (AMD EPYC 9755).", "single points in r²SCAN, with the search for lower states, in our DFT code, 2 runs (108 atoms): 75 to 315 s each on 8 vCPUs (AMD EPYC 9755).", "single points in HSE06, then DD-PBE0, with the search for lower states, in our DFT code, 15 runs (109 atoms): 16 to 66 s each on one H100.", "the free atom in r²SCAN, in our DFT code (1 atoms): 26 s on 8 vCPUs (AMD EPYC).", "the free atom in r²SCAN+rVV10, in our DFT code (1 atoms): 33 s on 8 vCPUs (AMD EPYC).", "the free atom in PBEsol, in our DFT code (1 atoms): 16 s on 8 vCPUs (AMD EPYC).", "the free atom in HSE06, in our DFT code (1 atoms): 22 s on 8 vCPUs (AMD EPYC).", "the free atom in DD-PBE0, in our DFT code (1 atoms): 31 s on 8 vCPUs (AMD EPYC 9755).", "the guest's own crystal, relaxed in r²SCAN, in our DFT code (1 atoms): 10 s on 8 vCPUs (AMD EPYC).", "the guest's own crystal, relaxed in r²SCAN+rVV10, in our DFT code (1 atoms): 11 s on 8 vCPUs (AMD EPYC).", "the guest's own crystal, relaxed in PBEsol, in our DFT code (1 atoms): 8 s on 8 vCPUs (AMD EPYC)."]}